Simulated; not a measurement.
{"formula": "CuCo5S8", "space_group": "F-43m", "property": "band gap", "method": {"name": "HSE06, without phonons or spin–orbit coupling", "program": "dft", "known_error": "In our tests HSE06 and r²SCAN disagreed on which magnets are half-metals, as on Co₂MnSi and Co₂FeSi, and we have no test of one spin's gap against measurement."}, "notes": ["HSE06 exaggerates a metal's splitting of the spins, and can make a half-metal of one that really has no such gap, or no moments.", "The calculation keeps the crystal's symmetry, so it could miss a gap that needs orbitals or charges to order, or atoms to pair.", "The remaining notes are on the crystal's structure and ground state.", "Without a U, r²SCAN can turn an insulating sulfide or selenide with moments into a metal, as r²SCAN did GaV₄S₈ in our tests, though most such metals had no gap in HSE06 either.", "r²SCAN can give a metal moments that are too large, or that the real one lacks, and can choose the wrong order."], "caution": "The crystal's structure or ground state is in some doubt; see the notes after the results.", "values": {"band_gap_eV": 0.0, "gap_of_one_spin_eV": 1.66}, "structure": {"cell": {"a": 9.431}, "sites": [["Cu", "4a", 0, 0, 0], ["Co", "4c", 0.25, 0.25, 0.25], ["Co", "16e", 0.6259, 0.6259, 0.6259], ["S", "16e", 0.3861, 0.3861, 0.3861], ["S", "16e", 0.8625, 0.8625, 0.8625]], "relaxed_in": "r²SCAN", "starting_structure": "a calculated one from the Materials Project"}, "ground_state": {"method": "r²SCAN", "program": "dft", "energy_above_hull_meV_per_atom": 0, "band_gap_eV": 0.0, "magnetic_order": "ferromagnetic"}, "notes_on_the_results": {"notes": ["It is a half-metal in HSE06: the minority spin has a gap of 1.66 eV, with the Fermi level about 0.1 eV above the gap's lower edge.", "In r²SCAN it is a half-metal too.", "The remaining notes are on the crystal's structure and ground state.", "The Co ions lie on a symmetry axis and, by a rough count from the net moment, may have their d level partly filled. Uniform strains that split it led to no clearly lower state, but no run started from a Jahn–Teller distortion that alternates from ion to ion. So r²SCAN could have missed a gap that needs such a distortion, or an order of the orbitals or charges."]}, "run_times": {"this_property": ["HSE06 single point with band energies, 3 runs (14 atoms, 4×4×4 k-mesh, spin-polarised): from 55 s (bands at 1 k-point) to 66 s (bands at 3 k-points) on 16 vCPUs (AMD EPYC), summing to 3.0 min.", "PBEsol+U single point, 2 runs (14 atoms, 16 k-points, spin-polarised): 6 to 8 s each on 4 vCPUs (AMD EPYC).", "PBEsol+U search for the lowest filling of the orbitals (14 atoms, 16 k-points, spin-polarised, light settings): 15 s on 4 vCPUs (AMD EPYC).", "Together these used 50 vCPU-minutes."]}}